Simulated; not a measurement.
{"formula": "MgB2", "space_group": "P6/mmm", "property": "the elastic constants, and the bulk, shear and Young's moduli", "method": {"name": "small strains, starting from the crystal as relaxed in optB86b-vdW", "program": "VASP 6.6.1", "run_in": "optB86b-vdW", "as_run": ["VASP strained the relaxed crystal, in optB86b-vdW."], "in_general": "The cell is strained slightly along each independent direction, its atoms are relaxed, and the elastic constants are read from the stresses, in the ground state's own method and magnetic order. The moduli are Hill's means for a dense polycrystal at 0 K. They say how a perfect crystal gives at first, and nothing of when it yields or breaks. Our DFT code, VASP or ABINIT gives the forces and stresses, and our own scripts fit the constants to them. Outside our DFT code they also relax the atoms, and they correct VASP's stress for its cutoff."}, "notes": ["VASP strained the relaxed crystal, in optB86b-vdW."], "structure": {"cell": {"a": 3.076, "c": 3.506}, "sites": [["Mg", "1a", 0, 0, 0], ["B", "2d", "1/3", "2/3", 0.5]], "relaxed_in": "optB86b-vdW", "starting_structure": "a measured one from the Crystallography Open Database"}, "values": {"bulk_modulus_in_GPa": 149, "shear_modulus_in_GPa": 120, "Young's_modulus_in_GPa": 284}, "notes_on_the_results": {"notes": ["Elastic constants in GPa (atoms relaxed under strains of about 2%, x along a and y in the plane of a and b): C₁₁ = 424, C₁₂ = 57.2, C₁₃ = 37.0, C₃₃ = 265, C₄₄ = 72.6.", "A polycrystal, by Hill's mean: bulk modulus 149 GPa, shear modulus 120 GPa, Young's modulus 284 GPa, Poisson's ratio 0.18."]}, "run_times": {"this_calculation": ["The learned potential PET-OMat, finite-difference Hessian to precondition DFT's relaxation, 4 runs (3 atoms): 1 to 8 s each on 4 vCPUs (AMD EPYC), summing to 18 s.", "VASP, optB86b-vdW relaxation in a fixed cell for the elastic constants, 4 runs (3 atoms, 12,096 k-points): from 37 s (1 step) to 4.4 min (3 steps) on 16 vCPUs (AMD EPYC), summing to 10 min.", "Together these used 2.7 vCPU-hours."]}}